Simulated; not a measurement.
{"formula": "TbFeC2", "space_group": "Amm2", "property": "electric field gradients and quadrupole couplings", "method": {"name": "r²SCAN", "program": "our DFT code", "known_error": "In our tests on 74 crystals, none a known magnet or with a U, 83 quadrupole couplings lay typically 10% from the measured ones, but small ones can be far off, and in four salts with nearly degenerate d orbitals Fe's Mössbauer splittings were mostly 1.6 to 3 times too large."}, "notes": ["The gradients are for atoms at rest. Vzz is the tensor's principal value of largest size.", "In our tests on five metals of lanthanides with 4f in the core, each relaxed in both codes, our DFT code's and VASP's gradients at atoms other than the lanthanide and Pt differed by up to a quarter, and small ones and their asymmetries by more.", "The remaining notes are on the crystal's structure and ground state.", "Tb is calculated as trivalent, with its 4f electrons held in the core, so their moment and levels are left out. Its PAW file is pslibrary's, regenerated with an added f projector that was set by agreement with VASP.", "r²SCAN puts the magnetic metals Cr, Fe and Co too low in energy beside many of their compounds, so one that has been made can seem unstable, most of all where that element is among its competing phases.", "r²SCAN can give a metal moments that are too large, or that the real one lacks, and can choose the wrong order."], "caution": "Some of these results are doubtful; see the notes after them.", "values": {"sites": {"Tb": {"Vzz_1e21_V_per_m2": null}, "Fe": {"Vzz_1e21_V_per_m2": -4.14, "asymmetry": 0.44}, "C": {"Vzz_1e21_V_per_m2": 2.18, "asymmetry": 0.55}}}, "structure": {"cell": {"a": 3.759, "b": 4.521, "c": 5.895}, "sites": [["Tb", "2a", 0, 0, 0], ["Fe", "2b", 0.5, 0, 0.4066], ["C", "4e", 0.5, 0.1561, 0.7166]], "relaxed_in": "r²SCAN", "starting_structure": "a calculated one from the Materials Project"}, "ground_state": {"method": "r²SCAN", "program": "our DFT code", "energy_above_hull_meV_per_atom": 15, "magnetic_order_without_4f_moments": "antiferromagnetic"}, "notes_on_the_results": {"notes": ["In 10²¹ V/m², Vzz comes out as −3.96 (asymmetry 0.38) at Tb. That isn't given as a value, since the 4f electrons are frozen as a round shell, which leaves out their own gradient.", "By Löwdin's projections, C's p orbital along the axis of Vzz holds 1.09 electrons, and the two across it 1.15 each on average. These counts move charge from anions to cations, so they compare only between sites with like neighbours, and to about 0.03 electron. In our tests an imbalance of under 0.2 electron followed the gradient poorly.", "At Fe, a coarser mesh of k-points may change the gradient by up to a quarter, or by 0.04 × 10²¹ V/m² where it is small.", "The gradients are those of the magnetic state, whose order, uneven filling of the orbitals or slight distortion can give a site a gradient or an asymmetry that the structure's symmetry forbids. Where it makes a site's atoms differ, the largest is given. Vzz runs from −1.80 to +2.18 at C.", "The remaining notes are on the crystal's structure and ground state.", "In its magnetic order, a distortion shifts atoms by up to 0.03 Å, which is averaged out in the structure that is given."]}, "run_times": {"this_property": ["Our DFT code, r²SCAN single point with electric field gradients, 2 runs (16 atoms, spin-polarised): 79 s (504 k-points) and 2.2 min (972 k-points) on 16 vCPUs (AMD EPYC).", "Our DFT code, r²SCAN single point (16 atoms, 1,152 k-points, spin-polarised): 2.5 min on 16 vCPUs (AMD EPYC).", "Together these used 98 vCPU-minutes."]}}